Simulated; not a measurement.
{"series": "A molecule breaks one of a surface atom's bonds (the etchant: H₂O; the proton's relay: none; the surface: β-Si₃N₄(0001) with 6.0 NH₂ and 6.0 NH per nm²; the site: 1; the bond: to X; the atom's end groups: X; the atom's bonds to the solid: 3)", "what_changes": "the halogen X", "about": "These values are gathered from the members' own records, and the series may have further members that aren't given here. A pair of members is compared in the methods that have both. The methods disagree on it if two put it in opposite orders, each by more than any stated margin, and it's otherwise too close to tell if one is within that margin. Signs are counted likewise. A percentage is null where the mean size is within the margin. Agreement between methods doesn't show that they're right.", "quantities": [{"quantity": "the barrier from the lowest earlier minimum on the surface to the saddle, in eV", "methods_and_checks": ["Plane-wave PAW DFT on slabs in VASP 6.6.1, with no zero-point terms. A learned potential proposed the structures, r²SCAN+rVV10 converged them, and any other method is a single point on those. Where 17 saddles from the same search were set against experiments, mostly for small molecules on silicon and metals, r²SCAN+rVV10's energy from the gas was off by 0.38 eV on average (70% of their mean size), and too low in 16. Against seven measured activation energies of eliminations from silanes, halodisilanes and germanes in the gas, r²SCAN+rVV10 with zero-point terms was off by 0.18 eV on average (8%), and missed our mark on the changes between like reactions (0.28 eV off, or about 100% of their mean size). On those molecules ωB97M-V (7%) and CCSD(T) (5%) met our marks. The highest step of one atom's removal didn't predict the measured activation energies of eight whole etches of Si and SiO₂, and missed our mark. Three of those, all by halogens or their atoms, had a stage for which no path to a stable product was found, and the other five were off by 0.8 eV on average (about 80%). These checks, and any counts of repeated searches, are from calculations in our DFT code, another code. The quickest 26 of 28 steps that were searched afresh in both codes had the same sort of outcome, though in one a search found only a part of the path. Their r²SCAN+rVV10 barriers and other energies differed by a mean 0.018 eV (under 2%), and by at most 0.05 eV but for two reaction energies (0.13 and 0.28 eV), whose searches probably found different products. The other 2 weren't compared. RPBE has no dispersion term, so can put a state that dispersion binds, as it does a large adsorbed molecule, far too high. The methods' agreement is therefore also counted without it. A value “on a cluster” is a hybrid's on the slab, corrected to the named method on a cluster that is cut from it, and so isn't independent of that hybrid's."], "members": [{"member": "Cl", "note": "Its own record lists a doubt. A proton is held on the way by the surface's own N, so the surface helps this path as a base or a relay would. ", "r²SCAN+rVV10": 1.43, "HSE06-D3(BJ)": 1.46, "rev-vdW-DF2": 1.35, "RPBE": 1.79}, {"member": "Br", "note": "Its own record lists a doubt. Its saddle is very loose, or another motion's.", "r²SCAN+rVV10": 1.51, "CCSD(T) on a cluster": 1.79, "HSE06-D3(BJ)": 1.58, "rev-vdW-DF2": 1.38, "RPBE": 1.16, "ωB97M-V on a cluster": 1.61}], "agreement": {"margin": 0.03, "all methods but RPBE and CCSD(T) on a cluster and ωB97M-V on a cluster": {"on_each_member's_sign": {"agree": 2, "disagree": 0}, "on_each_pair's_order": {"agree": 0, "disagree": 0, "too_close_to_tell": 1}}, "all methods": {"on_each_member's_sign": {"agree": 2, "disagree": 0}, "on_each_pair's_order": {"agree": 0, "disagree": 1}}, "HSE06-D3(BJ) against r²SCAN+rVV10": {"on_each_member's_sign": {"agree": 2, "disagree": 0}, "on_each_pair's_order": {"agree": 1, "disagree": 0}, "mean_difference": 0.05, "mean_absolute_difference_as_percent_of_the_mean_size": 3.4, "mean_absolute_difference_in_changes_between_members_as_percent_of_their_mean_size": 50.0}, "rev-vdW-DF2 against r²SCAN+rVV10": {"on_each_member's_sign": {"agree": 2, "disagree": 0}, "on_each_pair's_order": {"agree": 0, "disagree": 0, "too_close_to_tell": 1}, "mean_difference": -0.105, "mean_absolute_difference_as_percent_of_the_mean_size": 7.1, "mean_absolute_difference_in_changes_between_members_as_percent_of_their_mean_size": 62.5}, "RPBE against r²SCAN+rVV10": {"on_each_member's_sign": {"agree": 2, "disagree": 0}, "on_each_pair's_order": {"agree": 0, "disagree": 1}, "mean_difference": 0.005, "mean_absolute_difference_as_percent_of_the_mean_size": 24.1, "mean_absolute_difference_in_changes_between_members_as_percent_of_their_mean_size": 887.5}}}, {"quantity": "the largest rise on the whole way from the reactants to the products, any desorption included, in eV", "methods_and_checks": ["Plane-wave PAW DFT on slabs in VASP 6.6.1, with no zero-point terms. A learned potential proposed the structures, r²SCAN+rVV10 converged them, and any other method is a single point on those. Where 17 saddles from the same search were set against experiments, mostly for small molecules on silicon and metals, r²SCAN+rVV10's energy from the gas was off by 0.38 eV on average (70% of their mean size), and too low in 16. Against seven measured activation energies of eliminations from silanes, halodisilanes and germanes in the gas, r²SCAN+rVV10 with zero-point terms was off by 0.18 eV on average (8%), and missed our mark on the changes between like reactions (0.28 eV off, or about 100% of their mean size). On those molecules ωB97M-V (7%) and CCSD(T) (5%) met our marks. The highest step of one atom's removal didn't predict the measured activation energies of eight whole etches of Si and SiO₂, and missed our mark. Three of those, all by halogens or their atoms, had a stage for which no path to a stable product was found, and the other five were off by 0.8 eV on average (about 80%). These checks, and any counts of repeated searches, are from calculations in our DFT code, another code. The quickest 26 of 28 steps that were searched afresh in both codes had the same sort of outcome, though in one a search found only a part of the path. Their r²SCAN+rVV10 barriers and other energies differed by a mean 0.018 eV (under 2%), and by at most 0.05 eV but for two reaction energies (0.13 and 0.28 eV), whose searches probably found different products. The other 2 weren't compared. RPBE has no dispersion term, so can put a state that dispersion binds, as it does a large adsorbed molecule, far too high. The methods' agreement is therefore also counted without it. A value “on a cluster” is a hybrid's on the slab, corrected to the named method on a cluster that is cut from it, and so isn't independent of that hybrid's."], "members": [{"member": "Cl", "note": "Its own record lists a doubt. A proton is held on the way by the surface's own N, so the surface helps this path as a base or a relay would. ", "r²SCAN+rVV10": 1.43, "HSE06-D3(BJ)": 1.46, "rev-vdW-DF2": 1.35, "RPBE": 1.79}, {"member": "Br", "note": "Its own record lists a doubt. Its saddle is very loose, or another motion's.", "r²SCAN+rVV10": 1.51, "CCSD(T) on a cluster": 1.79, "HSE06-D3(BJ)": 1.58, "rev-vdW-DF2": 1.38, "RPBE": 1.16, "ωB97M-V on a cluster": 1.61}], "agreement": {"margin": 0.03, "all methods but RPBE and CCSD(T) on a cluster and ωB97M-V on a cluster": {"on_each_member's_sign": {"agree": 2, "disagree": 0}, "on_each_pair's_order": {"agree": 0, "disagree": 0, "too_close_to_tell": 1}}, "all methods": {"on_each_member's_sign": {"agree": 2, "disagree": 0}, "on_each_pair's_order": {"agree": 0, "disagree": 1}}, "HSE06-D3(BJ) against r²SCAN+rVV10": {"on_each_member's_sign": {"agree": 2, "disagree": 0}, "on_each_pair's_order": {"agree": 1, "disagree": 0}, "mean_difference": 0.05, "mean_absolute_difference_as_percent_of_the_mean_size": 3.4, "mean_absolute_difference_in_changes_between_members_as_percent_of_their_mean_size": 50.0}, "rev-vdW-DF2 against r²SCAN+rVV10": {"on_each_member's_sign": {"agree": 2, "disagree": 0}, "on_each_pair's_order": {"agree": 0, "disagree": 0, "too_close_to_tell": 1}, "mean_difference": -0.105, "mean_absolute_difference_as_percent_of_the_mean_size": 7.1, "mean_absolute_difference_in_changes_between_members_as_percent_of_their_mean_size": 62.5}, "RPBE against r²SCAN+rVV10": {"on_each_member's_sign": {"agree": 2, "disagree": 0}, "on_each_pair's_order": {"agree": 0, "disagree": 1}, "mean_difference": 0.005, "mean_absolute_difference_as_percent_of_the_mean_size": 24.1, "mean_absolute_difference_in_changes_between_members_as_percent_of_their_mean_size": 887.5}}}, {"quantity": "the saddle's energy from the gas, in eV", "methods_and_checks": ["Plane-wave PAW DFT on slabs in VASP 6.6.1, with no zero-point terms. A learned potential proposed the structures, r²SCAN+rVV10 converged them, and any other method is a single point on those. Where 17 saddles from the same search were set against experiments, mostly for small molecules on silicon and metals, r²SCAN+rVV10's energy from the gas was off by 0.38 eV on average (70% of their mean size), and too low in 16. Against seven measured activation energies of eliminations from silanes, halodisilanes and germanes in the gas, r²SCAN+rVV10 with zero-point terms was off by 0.18 eV on average (8%), and missed our mark on the changes between like reactions (0.28 eV off, or about 100% of their mean size). On those molecules ωB97M-V (7%) and CCSD(T) (5%) met our marks. The highest step of one atom's removal didn't predict the measured activation energies of eight whole etches of Si and SiO₂, and missed our mark. Three of those, all by halogens or their atoms, had a stage for which no path to a stable product was found, and the other five were off by 0.8 eV on average (about 80%). These checks, and any counts of repeated searches, are from calculations in our DFT code, another code. The quickest 26 of 28 steps that were searched afresh in both codes had the same sort of outcome, though in one a search found only a part of the path. Their r²SCAN+rVV10 barriers and other energies differed by a mean 0.018 eV (under 2%), and by at most 0.05 eV but for two reaction energies (0.13 and 0.28 eV), whose searches probably found different products. The other 2 weren't compared. RPBE has no dispersion term, so can put a state that dispersion binds, as it does a large adsorbed molecule, far too high. The methods' agreement is therefore also counted without it. A value “on a cluster” is a hybrid's on the slab, corrected to the named method on a cluster that is cut from it, and so isn't independent of that hybrid's."], "members": [{"member": "Cl", "note": "Its own record lists a doubt. A proton is held on the way by the surface's own N, so the surface helps this path as a base or a relay would. ", "r²SCAN+rVV10": 0.88, "CCSD(T) on a cluster": 1.11, "HSE06-D3(BJ)": 0.98, "rev-vdW-DF2": 0.89, "RPBE": 1.73, "ωB97M-V on a cluster": 1.04}, {"member": "Br", "note": "Its own record lists a doubt. Its saddle is very loose, or another motion's.", "r²SCAN+rVV10": 0.96, "CCSD(T) on a cluster": 1.32, "HSE06-D3(BJ)": 1.1, "rev-vdW-DF2": 0.93, "RPBE": 1.12, "ωB97M-V on a cluster": 1.14}], "agreement": {"margin": 0.03, "all methods but CCSD(T) on a cluster and RPBE and ωB97M-V on a cluster": {"on_each_member's_sign": {"agree": 2, "disagree": 0}, "on_each_pair's_order": {"agree": 1, "disagree": 0}}, "all methods": {"on_each_member's_sign": {"agree": 2, "disagree": 0}, "on_each_pair's_order": {"agree": 0, "disagree": 1}}, "HSE06-D3(BJ) against r²SCAN+rVV10": {"on_each_member's_sign": {"agree": 2, "disagree": 0}, "on_each_pair's_order": {"agree": 1, "disagree": 0}, "mean_difference": 0.12, "mean_absolute_difference_as_percent_of_the_mean_size": 13.0, "mean_absolute_difference_in_changes_between_members_as_percent_of_their_mean_size": 50.0}, "rev-vdW-DF2 against r²SCAN+rVV10": {"on_each_member's_sign": {"agree": 2, "disagree": 0}, "on_each_pair's_order": {"agree": 1, "disagree": 0}, "mean_difference": -0.01, "mean_absolute_difference_as_percent_of_the_mean_size": 2.2, "mean_absolute_difference_in_changes_between_members_as_percent_of_their_mean_size": 50.0}, "CCSD(T) on a cluster against r²SCAN+rVV10": {"on_each_member's_sign": {"agree": 2, "disagree": 0}, "on_each_pair's_order": {"agree": 1, "disagree": 0}, "mean_difference": 0.295, "mean_absolute_difference_as_percent_of_the_mean_size": 32.1, "mean_absolute_difference_in_changes_between_members_as_percent_of_their_mean_size": 162.5}, "RPBE against r²SCAN+rVV10": {"on_each_member's_sign": {"agree": 2, "disagree": 0}, "on_each_pair's_order": {"agree": 0, "disagree": 1}, "mean_difference": 0.505, "mean_absolute_difference_as_percent_of_the_mean_size": 54.9, "mean_absolute_difference_in_changes_between_members_as_percent_of_their_mean_size": 862.5}, "ωB97M-V on a cluster against r²SCAN+rVV10": {"on_each_member's_sign": {"agree": 2, "disagree": 0}, "on_each_pair's_order": {"agree": 1, "disagree": 0}, "mean_difference": 0.17, "mean_absolute_difference_as_percent_of_the_mean_size": 18.5, "mean_absolute_difference_in_changes_between_members_as_percent_of_their_mean_size": 25.0}}}, {"quantity": "the adsorption energy, in eV", "methods_and_checks": ["Plane-wave PAW DFT on slabs in VASP 6.6.1, with no zero-point terms. A learned potential proposed the structures, r²SCAN+rVV10 converged them, and any other method is a single point on those. Where 17 saddles from the same search were set against experiments, mostly for small molecules on silicon and metals, r²SCAN+rVV10's energy from the gas was off by 0.38 eV on average (70% of their mean size), and too low in 16. Against seven measured activation energies of eliminations from silanes, halodisilanes and germanes in the gas, r²SCAN+rVV10 with zero-point terms was off by 0.18 eV on average (8%), and missed our mark on the changes between like reactions (0.28 eV off, or about 100% of their mean size). On those molecules ωB97M-V (7%) and CCSD(T) (5%) met our marks. The highest step of one atom's removal didn't predict the measured activation energies of eight whole etches of Si and SiO₂, and missed our mark. Three of those, all by halogens or their atoms, had a stage for which no path to a stable product was found, and the other five were off by 0.8 eV on average (about 80%). These checks, and any counts of repeated searches, are from calculations in our DFT code, another code. The quickest 26 of 28 steps that were searched afresh in both codes had the same sort of outcome, though in one a search found only a part of the path. Their r²SCAN+rVV10 barriers and other energies differed by a mean 0.018 eV (under 2%), and by at most 0.05 eV but for two reaction energies (0.13 and 0.28 eV), whose searches probably found different products. The other 2 weren't compared. RPBE has no dispersion term, so can put a state that dispersion binds, as it does a large adsorbed molecule, far too high. The methods' agreement is therefore also counted without it. A value “on a cluster” is a hybrid's on the slab, corrected to the named method on a cluster that is cut from it, and so isn't independent of that hybrid's."], "members": [{"member": "Cl", "note": "Its own record lists a doubt.", "r²SCAN+rVV10": -0.55, "HSE06-D3(BJ)": -0.48, "rev-vdW-DF2": -0.46, "RPBE": -0.05}, {"member": "Br", "note": "Its own record lists a doubt.", "r²SCAN+rVV10": -0.55, "CCSD(T) on a cluster": -0.47, "HSE06-D3(BJ)": -0.48, "rev-vdW-DF2": -0.46, "RPBE": -0.05, "ωB97M-V on a cluster": -0.47}], "agreement": {"margin": 0.03, "all methods but RPBE and CCSD(T) on a cluster and ωB97M-V on a cluster": {"on_each_member's_sign": {"agree": 2, "disagree": 0}, "on_each_pair's_order": {"agree": 0, "disagree": 0, "too_close_to_tell": 1}}, "all methods": {"on_each_member's_sign": {"agree": 2, "disagree": 0}, "on_each_pair's_order": {"agree": 0, "disagree": 0, "too_close_to_tell": 1}}, "HSE06-D3(BJ) against r²SCAN+rVV10": {"on_each_member's_sign": {"agree": 2, "disagree": 0}, "on_each_pair's_order": {"agree": 0, "disagree": 0, "too_close_to_tell": 1}, "mean_difference": 0.07, "mean_absolute_difference_as_percent_of_the_mean_size": 12.7, "mean_absolute_difference_in_changes_between_members_as_percent_of_their_mean_size": null}, "rev-vdW-DF2 against r²SCAN+rVV10": {"on_each_member's_sign": {"agree": 2, "disagree": 0}, "on_each_pair's_order": {"agree": 0, "disagree": 0, "too_close_to_tell": 1}, "mean_difference": 0.09, "mean_absolute_difference_as_percent_of_the_mean_size": 16.4, "mean_absolute_difference_in_changes_between_members_as_percent_of_their_mean_size": null}, "RPBE against r²SCAN+rVV10": {"on_each_member's_sign": {"agree": 2, "disagree": 0}, "on_each_pair's_order": {"agree": 0, "disagree": 0, "too_close_to_tell": 1}, "mean_difference": 0.5, "mean_absolute_difference_as_percent_of_the_mean_size": 90.9, "mean_absolute_difference_in_changes_between_members_as_percent_of_their_mean_size": null}}}, {"quantity": "the reaction energy, in eV", "methods_and_checks": ["Plane-wave PAW DFT on slabs in VASP 6.6.1, with no zero-point terms. A learned potential proposed the structures, r²SCAN+rVV10 converged them, and any other method is a single point on those. Where 17 saddles from the same search were set against experiments, mostly for small molecules on silicon and metals, r²SCAN+rVV10's energy from the gas was off by 0.38 eV on average (70% of their mean size), and too low in 16. Against seven measured activation energies of eliminations from silanes, halodisilanes and germanes in the gas, r²SCAN+rVV10 with zero-point terms was off by 0.18 eV on average (8%), and missed our mark on the changes between like reactions (0.28 eV off, or about 100% of their mean size). On those molecules ωB97M-V (7%) and CCSD(T) (5%) met our marks. The highest step of one atom's removal didn't predict the measured activation energies of eight whole etches of Si and SiO₂, and missed our mark. Three of those, all by halogens or their atoms, had a stage for which no path to a stable product was found, and the other five were off by 0.8 eV on average (about 80%). These checks, and any counts of repeated searches, are from calculations in our DFT code, another code. The quickest 26 of 28 steps that were searched afresh in both codes had the same sort of outcome, though in one a search found only a part of the path. Their r²SCAN+rVV10 barriers and other energies differed by a mean 0.018 eV (under 2%), and by at most 0.05 eV but for two reaction energies (0.13 and 0.28 eV), whose searches probably found different products. The other 2 weren't compared. RPBE has no dispersion term, so can put a state that dispersion binds, as it does a large adsorbed molecule, far too high. The methods' agreement is therefore also counted without it. A value “on a cluster” is a hybrid's on the slab, corrected to the named method on a cluster that is cut from it, and so isn't independent of that hybrid's."], "members": [{"member": "Cl", "note": "Its own record lists a doubt.", "r²SCAN+rVV10": -0.31, "CCSD(T) on a cluster": -0.29, "HSE06-D3(BJ)": -0.21, "rev-vdW-DF2": -0.27, "RPBE": -0.29, "ωB97M-V on a cluster": -0.24}, {"member": "Br", "note": "Its own record lists a doubt. It's to the lowest product found. The path's own is +0.01 eV in r²SCAN+rVV10.", "r²SCAN+rVV10": -0.34, "HSE06-D3(BJ)": -0.18, "rev-vdW-DF2": -0.29, "RPBE": -0.36}], "agreement": {"margin": 0.03, "all methods but CCSD(T) on a cluster and RPBE and ωB97M-V on a cluster": {"on_each_member's_sign": {"agree": 2, "disagree": 0}, "on_each_pair's_order": {"agree": 0, "disagree": 0, "too_close_to_tell": 1}}, "all methods": {"on_each_member's_sign": {"agree": 2, "disagree": 0}, "on_each_pair's_order": {"agree": 0, "disagree": 0, "too_close_to_tell": 1}}, "HSE06-D3(BJ) against r²SCAN+rVV10": {"on_each_member's_sign": {"agree": 2, "disagree": 0}, "on_each_pair's_order": {"agree": 0, "disagree": 0, "too_close_to_tell": 1}, "mean_difference": 0.13, "mean_absolute_difference_as_percent_of_the_mean_size": 40.0, "mean_absolute_difference_in_changes_between_members_as_percent_of_their_mean_size": 200.0}, "rev-vdW-DF2 against r²SCAN+rVV10": {"on_each_member's_sign": {"agree": 2, "disagree": 0}, "on_each_pair's_order": {"agree": 0, "disagree": 0, "too_close_to_tell": 1}, "mean_difference": 0.045, "mean_absolute_difference_as_percent_of_the_mean_size": 13.8, "mean_absolute_difference_in_changes_between_members_as_percent_of_their_mean_size": 33.3}, "RPBE against r²SCAN+rVV10": {"on_each_member's_sign": {"agree": 2, "disagree": 0}, "on_each_pair's_order": {"agree": 0, "disagree": 0, "too_close_to_tell": 1}, "mean_difference": 0.0, "mean_absolute_difference_as_percent_of_the_mean_size": 6.2, "mean_absolute_difference_in_changes_between_members_as_percent_of_their_mean_size": 133.3}}}]}